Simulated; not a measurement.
{"formula": "SrBiO3", "space_group": "P2_1/c", "property": "vacancy", "of": {"defect": "Bi vacancy", "site": ["Bi", "2d", 0.5, 0, 0.5], "charge": 0}, "method": {"name": "r²SCAN supercell, relaxed in a fixed cell", "program": "dft", "known_error": "In 25 pure metals the vacancy's energy was 0.3 eV from the measured one on average and up to 1.1 eV off, and five vacancies other than O's in compounds with a gap were 0.2 to 1.1 eV too low; no alloy or metallic compound was checked, and of magnetic compounds only two oxides, whose O vacancies were 0.3 and 0.9 eV too high."}, "notes": ["It is in a supercell of 80 atoms that repeats every 11.9 Å.", "In the compound the chemical potential of Bi is at most its element's, and wherever it is lower, the vacancy costs less by as much.", "Only the neutral defect was calculated, though in a crystal with a gap a charged one may cost less.", "An element's sites are numbered in the order in which the structure lists them.", "The values leave out spin–orbit coupling.", "The remaining notes are on the crystal's structure and ground state.", "With spin–orbit coupling a gap in r²SCAN is usually too narrow, so it needn't be nearer the real one than the gap without."], "caution": "Some of these results are doubtful; see the notes after them.", "structure": {"cell": {"a": 5.947, "b": 6.128, "c": 10.363, "beta": 124.94}, "sites": [["Sr", "4e", 0.2366, 0.0502, 0.7507], ["Bi", "2a", 0, 0, 0], ["Bi", "2d", 0.5, 0, 0.5], ["O", "4e", 0.1298, 0.2154, 0.4413], ["O", "4e", 0.2345, 0.6932, 0.4476], ["O", "4e", 0.3419, 0.0417, 0.2376]], "relaxed_in": "r²SCAN", "starting_structure": "a measured one from the Crystallography Open Database"}, "values": {"formation_energy_with_its_atom_put_in_its_element_eV": 3.98, "the_same_with_no_atom_moved_eV": 7.44, "element_as": "rhombohedral Bi (space group R-3m)", "change_of_net_moment_muB": null}, "ground_state": {"method": "r²SCAN", "program": "dft", "energy_above_hull_meV_per_atom": 0, "magnetic_order": "none"}, "notes_on_the_results": {"notes": ["Of the sites that DFT relaxed, the cheapest is Bi2.", "Relaxing moves the nearest atoms: 6 O by 0.09 Å outwards on average. The distances that shorten by 0.4 Å or more, to under 3.6 Å, are 2 O–Sr from 3.03 to 2.61 Å and 2 O–Sr from 3.56 to 3.11 Å.", "It has no moment in this cell, where both spins share an odd number of electrons equally, though a lone vacancy would have at least one unpaired. The crystal's gap in r²SCAN is 0.72 eV, and the vacancy leaves 1.0 empty states about 0.2 eV above the valence band.", "Many real oxides, nitrides and halides trap a hole on one or two anions beside a cation's vacancy, and a functional without exact exchange tends to spread it. So such a vacancy's empty levels may lie much deeper in the gap, and nothing here shows that it is a shallow acceptor.", "A learned potential (PET-OMat) gave DFT its first guess, and found no other low minimum by pushing the atoms around this vacancy. From the undistorted crystal, DFT reached the same energy. Four further starting structures for DFT, on one of the sites, had a new bond between two of the vacancy's anions. Those gave no clearly lower form. Also relaxed: Bi2 from a starting structure with bonded anions, 1.77 eV higher (its largest move is O's 1.53 Å and its shortest new contact is O–O at 1.44 Å); Bi2 from a starting structure with bonded anions, 1.80 eV higher (its largest move is O's 1.36 Å and its shortest new contact is O–O at 1.44 Å); Bi2 from a starting structure with bonded anions, 1.85 eV higher (its largest move is O's 1.17 Å and its shortest new contact is O–O at 1.45 Å); Bi2 from a starting structure with bonded anions, 1.92 eV higher. A further site was relaxed only with that potential, which puts Bi1 higher, though it can misrank them.", "The remaining notes are on the crystal's structure and ground state.", "Learned potentials relaxed some other structures of this formula and put them higher, and DFT didn't calculate them, so one may still be lower.", "At its size, the gap in r²SCAN is typically 20 to 40% too narrow, by our tests, and can be under half the real one."]}, "run_times": {"this_property": ["The learned potential PET-OMat, relaxations of a supercell with a vacancy (79 atoms, 2 defect positions): 70 s on 16 vCPUs (AMD EPYC).", "r²SCAN relaxation in a fixed cell, 10 runs (2×2×2 k-mesh): from 60 s (80 atoms, 8 steps) to 3.1 min (79 atoms, 19 steps) on 16 vCPUs (AMD EPYC), summing to 19 min.", "r²SCAN single point, 15 runs: from 11 s (20 atoms, 144 k-points) to 88 s (79 atoms, 2×2×2 k-mesh, spin-polarised) on 16 vCPUs (AMD EPYC), summing to 16 min.", "r²SCAN single point (20 atoms, 32 k-points): 14 s on 4 vCPUs (AMD EPYC).", "Together these used 9.6 vCPU-hours.", "Its runs, timed or not, include those on the perfect crystal, but not any shared ones behind its element's energy."]}}